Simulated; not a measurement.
{"formula": "Sr6SnO8", "space_group": "Fm-3m", "property": "point defect", "of": {"defect": "N on O's site", "site": ["O", "24e", 0.2105, 0, 0]}, "method": {"name": "r²SCAN supercell at one k-point, searched from several starting structures in PBEsol, relaxed in VASP, given its energies by single points in our DFT code, corrected for its size, and set against HSE06's band edges", "program": "VASP 6.6.1 for the supercells' structures, with our DFT code for their energies, our DFT code for the band edges and the permittivity, and pydefect 0.10.1 for the correction", "known_error": "Twenty-four acceptors' levels were 0.26 eV from measured ones on average, and mostly too deep; formation energies were 0.5 eV off for Schottky and Frenkel pairs, nearly all in halides, and a like calculation of neutral oxygen vacancies was 0.8 eV off. All those tests but the oxygen vacancies' had VASP's energies for the supercells, and not our DFT code's. The cells weren't relaxed again in our DFT code, which would usually change the energies only slightly. A capture's relaxation and emission peak are more sensitive to that."}, "notes": ["The remaining notes are on the crystal's structure and ground state.", "The gap in r²SCAN is typically 20 to 30% too narrow, by our tests."], "caution": "Some of these results are doubtful; see the notes after them.", "structure": {"cell": {"a": 10.135}, "sites": [["Sr", "24d", 0, 0.25, 0.25], ["Sn", "4a", 0, 0, 0], ["O", "8c", 0.25, 0.25, 0.25], ["O", "24e", 0.2105, 0, 0]], "relaxed_in": "r²SCAN", "starting_structure": "a calculated one, made by putting other elements into a structure from the Materials Project or the Crystallography Open Database and relaxing it with the learned potential PET-OMat"}, "values": {"host_band_gap_eV": 3.97, "stable_charges": [3, 1, 0, -1], "further_charges_may_be_stable": true, "transition_levels": [{"charges": "+3/+1", "above_valence_band_eV": 1.32, "below_conduction_band_eV": 2.65}, {"charges": "+1/0", "above_valence_band_eV": 1.4, "below_conduction_band_eV": 2.56}, {"charges": "0/-1", "above_valence_band_eV": 2.63, "below_conduction_band_eV": 1.34}], "formation_energy_with_fermi_level_at_valence_band_top_eV": {"+3": -0.95, "+2": 0.41, "+1": 1.68, "0": 3.09, "-1": 5.72}, "formation_energy_with_fermi_level_in_mid_gap_eV": 3.09, "growth_for_these_energies": {"favours_the_defect": "most", "chemical_potentials_from_elements_at_0_K_eV": {"N": -1.03, "O": -3.3}, "in_equilibrium_with": ["the phases into which the crystal would decompose, in its place", "N₂ gas at 1000 K and 1 bar", "elemental Sn", "solid SrO from the Materials Project", "solid Sr₂SnO₄ from the Materials Project"]}, "unpaired_electrons": {"+3": 2, "+1": 2, "0": 1, "-1": 0}, "capture_of_a_carrier": {"charge_before": -1, "captures": "hole", "zero_phonon_line_eV": 2.63, "relaxation_energy_eV": 0.93, "mean_phonon_energy_meV": 45, "huang_rhys_factor": 20.4, "classical_barrier_to_nonradiative_capture_eV": 0.78, "emission_peak_if_radiative_eV": 1.7, "emission_width_at_300_K_eV": 0.58}}, "ground_state": {"method": "r²SCAN", "program": "our DFT code", "energy_above_hull_meV_per_atom": 31, "magnetic_order": "none"}, "notes_on_the_results": {"notes": ["Charges from +3 to −1 were calculated, in a supercell of 60 atoms whose images lie 10.1 Å apart. There, at one mean-value k-point, away from Γ, VASP relaxed 21 defect structures with PBEsol, and then, with r²SCAN, the best at each charge that the defect held. A relaxation stops, often at its first step in the second functional, once it is predicted to gain under 4 meV more in the first or 8 meV in the second, and that gain is counted. One that runs out of steps may have up to 50 meV left. The size correction (after Kumagai and Oba) uses a static permittivity of 12.1. Of two sites it is on the one that is lowest at a charge of −1, by 0.39 eV in PBEsol. Its other charges were started only there, and on another site its levels may differ.", "Aligned by the mean electrostatic potential, HSE06's valence-band top lies 0.79 eV below r²SCAN's, and its conduction-band bottom 0.28 eV above r²SCAN's, whose gap is 2.90 eV with the supercell's settings. These values leave out spin–orbit coupling, which hardly changes the ground state's gap. Unless it is said below, a deep level stays put while those edges move, so its depth changes by that edge's shift.", "The formation energies and levels are from single points in our DFT code with r²SCAN, at the same k-point, on the structures that VASP relaxed: the perfect cell's and the defect's at charges of +3, +2, +1, 0 and −1. The elements' energies are our DFT code's too, as the chemical potentials are. The structures, the spins, the orbitals that decide which states count and the relaxation that follows a capture are VASP's. So are r²SCAN's own gap and band edges above, and the energy by which the perfect crystal traps a carrier, which therefore compares only roughly with the energies here.", "The level (+3/+1) takes more than one electron at once, but there the charge +2 lies 0.04 eV higher, so near that a negative U isn't shown.", "At a charge of −1, it has 1 Sn at 2.09 Å and 4 Sr at 2.54 Å, where O had 1 Sn at 2.13 Å and 4 Sr at 2.57 Å. At a charge of 0, with one unpaired electron and 80% of the atoms' spin on one N, it has 1 Sn at 2.16 Å and 4 Sr at 2.59 to 2.63 Å, where O had 1 Sn at 2.13 Å and 4 Sr at 2.57 Å. At a charge of +1, with two unpaired electrons and 77% of the atoms' spin on one N, it has 1 Sn at 2.23 Å and 4 Sr at 2.69 to 2.75 Å, where O had 1 Sn at 2.13 Å and 4 Sr at 2.57 Å. At a charge of +3, with two unpaired electrons and 92% of the atoms' spin on one N and one O, it has 1 O at 1.26 Å and 1 Sr at 2.60 Å, where O had 1 Sn at 2.13 Å and 4 Sr at 2.57 Å (of which 3 Sr are now 4.37 to 5.57 Å away and 1 Sn is now 2.67 Å away), and lies 3.1 Å off the site, and one O atom has moved 1.5 Å away from the defect's site.", "These energies put the crystal 31 meV per atom above its competing phases of other formulas, so it is taken as level with them, which narrows the chemical potentials' range or fixes them.", "At a charge of −1 the defect can capture a hole from the valence-band top, which frees 2.63 eV. The atoms then move, by 2.0 amu^½ Å in mass-weighted distance, and give 0.93 eV to phonons, so the emission peaks at 1.70 eV. Of that relaxation, 0.41 eV is the correction for the cell's size, mostly for the ions' polarisation beyond it. The motion and its forces are only those within the cell. By the forces that set off that motion, the phonons' mean energy is 45 meV, and so the Huang–Rhys factor is 20. That makes the band 0.48 eV wide at half its height in the cold, and 0.58 eV at 300 K. The two states' parabolas cross 0.78 eV up, which is the classical barrier to capture without light. Any error in HSE06's gap passes into these energies. Stiff modes rule the phonons' mean energy, so the Huang–Rhys factor is a lower bound. The hole is taken from its band's edge, though by this method it first traps itself in this crystal, by 0.61 eV, which would lower the zero-phonon line by as much. In our tests in GaN, this method's emission peaks were 0.15 to 0.9 eV too low.", "N₂ and O₂ are taken as no richer than at 1000 K and 1 bar, and all else is at 0 K. With the Fermi level less than 0.32 eV above the valence-band top its energy is below zero, so it would form until it had pushed the Fermi level back.", "The size correction reaches 1.6 eV, so the energy at a charge of +3 is less sure. No charge more positive than +3 was calculated, though it may reach one, so a level may be missing, and the formation energy too high. Each charge's spin was chosen at a k-point that splits degenerate levels, and in PBEsol unless another came close there, so a higher one may be the true one. At a charge of +3 it has moved so far that it is really an interstitial beside a vacancy. Only the nearest neighbours are listed, so longer bonds may be left out. HSE06 often makes so wide a gap too narrow, by a few tenths of an eV or, in the widest, by over 2 eV, so levels may lie further from one edge or both than is given, and one just inside the true gap may be missed. The edges' error also passes into the formation energies of charged states, and of those with a shallow or localised carrier."]}, "run_times": {"this_property": ["Our DFT code, r²SCAN single point (15 atoms, 4×4×4 k-mesh): 11 s on 4 vCPUs (Intel Xeon 6975P-C).", "Our DFT code, HSE06 single point (15 atoms, 4×4×4 k-mesh): 19 s on 16 vCPUs (Intel Xeon 6975P-C).", "Our DFT code, r²SCAN single point with band energies (15 atoms, 4×4×4 k-mesh, bands at 4 k-points): 7 s on 4 vCPUs (Intel Xeon Platinum 8488C).", "Our DFT code, r²SCAN DFPT Γ-point phonons, permittivity and Born charges with their ground state (15 atoms, 4×4×4 k-mesh, further k-points of its own for the field's response): 35 s on 16 vCPUs (AMD EPYC).", "pydefect, finite-size charge corrections, 23 runs: 2 to 4 s each on 4 vCPUs, summing to 59 s.", "Our DFT code, r²SCAN single point, 6 runs (60 atoms, 1 k-point): from 20 s to 72 s (spin-polarised) on 4 vCPUs (Intel Xeon), summing to 4.3 min.", "Its runs, timed or not, include those on the perfect crystal, and any on an element, but not those behind its hull of competing phases."]}}